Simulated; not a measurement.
{"formula": "BaCdBiF", "space_group": "P4/nmm", "property": "spin–orbit splittings at the band edges", "method": {"name": "r²SCAN with spin–orbit coupling", "program": "dft", "known_error": "In our tests on 11 semiconductors with no atom heavier than tellurium, r²SCAN's split-off energies were typically 5% under the measured ones (in Carrier and Wei, arXiv:cond-mat/0403409), while its gaps are usually too narrow, and its spin splittings have had only one test against measurement (Sakano et al., arXiv:1205.3005)."}, "notes": ["The bands, and so the gap, were made self-consistent with spin–orbit coupling, with no atom moved.", "The remaining notes are on the crystal's structure and ground state.", "Without spin–orbit coupling, the gap in r²SCAN+rVV10 of a compound of Pb, Bi or Po can be far wider than the real one, as it is in PbTe and Bi₂Te₃.", "With spin–orbit coupling a gap in r²SCAN+rVV10 is usually too narrow, so it needn't be nearer the real one than the gap without."], "values": {"r²SCAN_gap_without_the_coupling_eV": 0.48, "r²SCAN_gap_with_the_coupling_eV": 0.0}, "structure": {"origin_choice": 2, "cell": {"a": 4.661, "c": 9.686}, "sites": [["Ba", "2c", 0.25, 0.25, 0.3634], ["Cd", "2a", 0.75, 0.25, 0], ["Bi", "2c", 0.25, 0.25, 0.806], ["F", "2b", 0.75, 0.25, 0.5]], "relaxed_in": "r²SCAN+rVV10", "starting_structure": "a calculated one, made by putting other elements into a structure from the Materials Project or the Crystallography Open Database and relaxing it with the learned potential PET-OMat"}, "ground_state": {"method": "r²SCAN+rVV10", "program": "dft", "energy_above_hull_meV_per_atom": 0, "magnetic_order": "none"}, "notes_on_the_results": {"notes": ["With the coupling any gap is under 0.05 eV in this functional, so there are no band edges to tell of.", "HSE06 with the coupling keeps a gap, of 0.11 eV."]}, "run_times": {"this_property": ["r²SCAN single point, 2 runs (8 atoms): 11 s (75 k-points) and 14 s (192 k-points) on 4 vCPUs (Intel Xeon).", "r²SCAN single point with band energies, 2 runs (8 atoms, 100 k-points): 11 s (bands at 3 k-points) and 25 s (bands at 65 k-points) on 4 vCPUs (Intel Xeon).", "r²SCAN+SOC single point with band energies (8 atoms, 64 k-points, with a search for the band edges over many further k-points): 18 s on 16 vCPUs (Intel Xeon).", "Together these used 8.9 vCPU-minutes."]}}